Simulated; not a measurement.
{"formula": "KBr", "space_group": "Fm-3m", "property": "relaxed structure and ground state", "method": {"name": "vdW-DF2", "program": "VASP 6.6.1", "in_general": "The crystal is relaxed with density functional theory in VASP, a plane-wave PAW code, using vdW-DF2, a nonlocal van der Waals functional, with spin. DFT starts from a learned potential's guess (PET-MAD or PET-OMat) where that lies near the starting structure, and from the starting structure too where the guess goes far. A few collinear magnetic orders are tried wherever a moment survives, and the relaxation keeps the starting symmetry unless such an order lowers it. All this is at 0 K, for perfectly ordered crystals, without zero-point energy, spin–orbit coupling or a Hubbard U. VASP gives the energies, forces and stresses, and our own optimiser moves the atoms and the cell, with the stress corrected for the finite cutoff."}, "values": {"volume_Å3_per_atom": 37.28, "density_g_per_cm3": 2.65, "formation_energy_eV_per_atom": -1.919, "band_gap_eV": 3.98, "least_direct_gap_eV": 3.98, "magnetic_order": "none"}, "structure": {"cell": {"a": 6.681}, "sites": [["K", "4a", 0, 0, 0], ["Br", "4b", 0.5, 0.5, 0.5]], "relaxed_in": "vdW-DF2", "starting_structure": "a measured one from the Crystallography Open Database", "before_relaxation": {"space_group": "Fm-3m", "cell": {"a": 6.585}, "sites": [["K", "4a", 0, 0, 0], ["Br", "4b", 0.5, 0.5, 0.5]]}}, "measured": ["Measured at an unlisted temperature: a = 6.600 Å (Wyckoff, Crystal Structures, volume 1, 1963; COD 9008650). The relaxed volume is 3.7% larger.", "The calculation began from the structure of COD 9009734 (the Crystallography Open Database).", "That cell is probably in kX units, and so 0.2% too short, which makes its volume 0.6% too small."], "notes_on_the_results": {"notes": ["Relaxed KBr: space group Fm-3m, 2 atoms in the primitive cell, 37.28 Å³ per atom, 2.65 g/cm³", "Neighbours: K has 6 Br at 3.34 Å [KBr₆ octahedron]. Br has 6 K at 3.34 Å.", "Formation energy: −1.919 eV per atom, from bcc K (space group Im-3m) and solid Br₂ (space group Cmce).", "Magnetism: no moments survive from a start with parallel spins.", "Band gap (vdW-DF2): 3.98 eV, direct, at Γ."]}, "run_times": {"this_calculation": ["VASP, vdW-DF2 single point (2 atoms, 4×4×4 k-mesh, spin-polarised, light settings): 9 s on 16 vCPUs (AMD EPYC).", "The learned potential PET-OMat, finite-difference Hessian to precondition DFT's relaxation, 2 runs (2 atoms): 9 s each on 4 vCPUs (AMD EPYC).", "VASP, vdW-DF2 relaxation, 2 runs (2 atoms): 40 s (4×4×4 k-mesh, 4 steps) and 44 s (7×7×7 k-mesh, 3 steps) on 16 vCPUs.", "VASP, vdW-DF2 single point with band energies (2 atoms, 5×5×5 k-mesh, bands at 49 k-points): 19 s on 16 vCPUs (AMD EPYC).", "Together these used 31 vCPU-minutes."]}}